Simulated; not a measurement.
{"formula": "Li2MgHg3", "space_group": "P4/mmm", "property": "Bader charges", "method": {"name": "r²SCAN, with Bader's analysis of the density", "program": "our DFT code", "known_error": "In our tests on over 100 crystals, our DFT code's and VASP's mean charges of an element differed by 0.01 e in the median, and by about 0.3 e at most, in perchlorates, where our DFT code's match a calculation with all the electrons."}, "notes": ["Sites are numbered by element in the order of the structure's list, and are given only where an element's atoms differ by 0.05 e or more.", "A Bader charge is not an oxidation state: in a salt it's usually smaller, and in an alloy it also counts how the atoms share the space.", "Our own script averages the atoms' charges, and gives any maximum of the density on a bond between two like atoms of a non-metal or metalloid to those atoms.", "Electrons between the atoms, as in an electride, count as an atom's unless the density has a maximum there.", "The values leave out spin–orbit coupling."], "structure": {"cell": {"a": 3.355, "c": 9.999}, "sites": [["Li", "2g", 0, 0, 0.338], ["Mg", "1a", 0, 0, 0], ["Hg", "1d", 0.5, 0.5, 0.5], ["Hg", "2h", 0.5, 0.5, 0.1811]], "relaxed_in": "r²SCAN", "starting_structure": "a calculated one from the Open Quantum Materials Database"}, "values": {"mean_charges_e": {"Li": 0.87, "Mg": 1.54, "Hg": -1.09}, "charges_of_unlike_sites_e": {"Hg1": -0.84, "Hg2": -1.22}, "mean_basin_volumes_Å3": {"Li": 3.6, "Mg": 6.9, "Hg": 32.8}}, "ground_state": {"method": "r²SCAN", "program": "our DFT code", "energy_above_hull_meV_per_atom": 0, "magnetic_order": "none"}, "run_times": {"this_property": ["Our DFT code, r²SCAN single point with Bader charges (6 atoms, 768 k-points): 16 s on 4 vCPUs (Intel Xeon)."]}}